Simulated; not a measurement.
{"step": "SiCl3OH* → SiCl3* + OH*", "face": "Mo₃Si(110)", "about": "Part of a network of reactions for the thermal atomic layer deposition of Mo3Si on itself. The slab was cut from the crystal at rev-vdW-DF2's lattice (a = 4.891 Å), and is 6.7 Å thick, with its lowest 44% of atoms held and Si outermost. In rev-vdW-DF2 it had the lowest surface energy of 15 endings of 5 low-index faces that aren't polar, each in its smallest cell, at chemical potentials midway between those of the film's equilibria with its two neighbouring solids. In rev-vdW-DF2's tests of this slab with Cl, CO and an adatom, a finer k-mesh than the energies' moved an energy of adsorption by up to 0.008 eV (0.5%), a wider cell (where the site was the same) by 0.005 eV (0.3%), and more held layers by 0.05 eV (3.1%), where the percentages are of those energies' mean size.", "method": "Plane-wave PAW DFT in our DFT code. rev-vdW-DF2 made the structures and vibrations, from starts that learned potentials proposed, and r²SCAN+rVV10, optB88-vdW and RPBE are single points on those structures. optB88-vdW is close kin to rev-vdW-DF2, so their agreement shows little. RPBE has no dispersion, so it binds large fragments too weakly, to the slab and to each other. A star marks what is adsorbed. Energies are electronic, with no zero-point energy unless they say so. PET-MAD ran with D3 dispersion. The slab is Mo48Si24, with its lowest 32 atoms held, in a cell of 1.35 nm² by 25 Å, with a dipole correction. Its k-mesh is 2×2 shifted for structures and 3×3 shifted for energies, which are extrapolated from a Gaussian smearing of 0.2 eV. Each energy had a search for lower electronic states. rev-vdW-DF2's also tested for a magnet, and the other methods have spin only where it found one. In a bond or a structure the slab's atoms are marked (s) and the layer's (l), and z is from the slab's highest atom under the layer alone. Atoms count as bonded within 1.22 times the sum of their covalent radii plus 0.1 Å, and hollows of different stacking aren't told apart. Wavenumbers are with the slab held still, so by the reduced mass the stretch of a bond to one of its atoms is too low, by up to about half where that atom is much the lighter. The layer is held still too, so the stretch of a heavy atom's bond to one of its light atoms can be several times too low. The layer's copies are spectators, and whatever the equation names is added to them. Every structure has that same count, which stay whole on the slab but are arranged anew, and its energy is taken against the layer alone, as its own search arranged it, which needn't be the lowest way. What is added can squeeze the spectators into the rest of a small cell, which can cost more than on a wide face at this coverage. Only a metal atom that is added, bare or in a complex, may bond to spectators, and not if one of its ligands is their like. Any other bond to one counts as another species, and so as another step. Whether such a layer would form, or last at a process's temperature, isn't tested here. Each reactant and product is at its lowest found, in a cell of its own with the whole layer. But SiCl3OH* was sought by landing the free molecule, so a lower form may lie behind a barrier. A path may pass through such a form, and the values still count from the given one.", "the_layer_alone_in_rev-vdW-DF2": {"copies_by_their_bonds": {"O to 2 Mo and 1 Si": 14, "O to 2 Si": 2}, "it_rebuilds_the_face": "It moves atoms of the slab by up to about 1.1 Å."}, "search": "The learned potential PET-MAD began 18 scans and 40 guesses with the bonds half made, tried tops in 80 further arrangements of the spectators, and refined the lowest. DFT tried 1 of its lowest paths, and a lower one may exist. Moves between sites, of the spectators too, are taken to be faster than the step.", "known_errors": ["Against 15 barriers of small molecules on Ru, Rh, Ir and NiAl, derived from measurements (three are those of functionals that match molecular beams, one of them RPBE), the mean absolute error was 0.41 eV (46% of the mean size) in rev-vdW-DF2, 0.50 (55%) in r²SCAN+rVV10, 0.35 (39%) in optB88-vdW and 0.16 (18%) in RPBE. On average rev-vdW-DF2 put the 7 from the gas 0.56 eV (77%) too low, the 5 splittings on the surface 0.29 eV (31%) too low and the 3 recombinations 0.28 eV (22%) too high. In rev-vdW-DF2, 29 differences between them of over 0.2 eV (0.87 on average) were 58% off, and 86% had the right sign. So rev-vdW-DF2 missed our pass mark (0.2 eV and 25%, with differences under 50% off and 85% right in sign). RPBE met it. Trends between faces are barely tested. No measured case had a halogen, a precursor or a large ligand, or was on Mo or a silicide.", "That check is of clean faces. Among spectators only two values were checked, water's binding among O on Ru and CO's barrier to burning among O on Rh (with 0.44 of a layer, against the measured 0.5), and the mean absolute error was 0.18 eV (20% of the mean size) in rev-vdW-DF2, 0.33 (37%) in r²SCAN+rVV10, 0.18 (21%) in optB88-vdW and 0.27 (30%) in RPBE. These are too few for a pass.", "A lower arrangement may exist. A fragment that is no step's reactant has seldom had such a start.", "It found one for 1 of the 2 that had none.", "In 14 random cases with no spin in the narrower cells, VASP's r²SCAN+rVV10 gave the saddles' heights over their two ends within 0.008 eV of this program's on average (1.0% of their mean size), and 0.04 eV at worst."], "outcome": "On the lowest proposed path DFT couldn't converge this step's saddle, so the barrier is only an estimate, which may be too high or too low. The top is no stationary point: DFT relaxed it with its reacting coordinates held where PET-MAD's path was highest, and with springs on any other bond within the adsorbate that was about to part. ", "top_above_the_reactants_eV": {"clean": {"rev-vdW-DF2": 0.27, "r²SCAN+rVV10": 0.45, "optB88-vdW": 0.3, "RPBE": 0.6}}, "top_above_the_free_molecule_eV": {"clean": {"rev-vdW-DF2": -0.31, "r²SCAN+rVV10": -0.2, "optB88-vdW": -0.38, "RPBE": 0.86}}, "top_above_the_products_eV": {"clean": {"rev-vdW-DF2": 0.93, "r²SCAN+rVV10": 0.89, "optB88-vdW": 0.91, "RPBE": 1.12}}, "reaction_energy_eV": {"covered": {"rev-vdW-DF2": -0.09, "r²SCAN+rVV10": -0.25, "optB88-vdW": -0.22, "RPBE": 0.01, "range": "0.26 eV, 182% of their mean size (0.16 eV without RPBE)", "signs": "too near zero to tell"}, "clean": {"rev-vdW-DF2": -0.66, "r²SCAN+rVV10": -0.44, "optB88-vdW": -0.61, "RPBE": -0.51}}, "in_rev-vdW-DF2": {"apart": {"SiCl3OH*": "O to 1 Si", "SiCl3*": "Si to 1 Si", "OH*": "O to 1 Si"}, "at_the_top": {"bonds_to_the_slab_Å": {"O1–Mo(s)": [2.07], "Si3–Si(s)": [2.44]}, "own_bonds_Å": {"O1–H2": 0.98, "Si3–Cl4": 2.07, "Si3–Cl5": 2.05, "Si3–Cl6": 2.07}, "bader_charge_e": -0.52, "bader_charges_e": {"O1": -1.08, "H2": 0.56, "Si3": 2.1, "Cl4": -0.7, "Cl5": -0.71, "Cl6": -0.69}, "work_function_eV": {"the_layer_alone": 5.89, "with_it": 5.97}, "wavenumbers_cm-1": "72i 27 59 64 104 106 131 173 193 268 271 438 467 504 545 585 802 3544", "to_the_nearest_spectators_Å": ["O1–O(l) 2.44", "O1–O(l) 2.94", "Cl5–O(l) 3.02"]}}, "notes": ["In RPBE the reactant lies above the free molecule at this structure, so barriers and rates from that state mean little there."], "doubts": ["Some of these results are doubtful; see the notes after them."], "notes_on_the_results": {"doubts": ["SiCl3OH*, with the layer, moves an atom of the slab by about 1.13 Å, so it doesn't simply lie on the face as that was cut.", "On PET-MAD 17 of 112 starts of SiCl3OH* broke up, so it may split where it reaches the slab, as most of those starts put it in a ready hole in the layer. Its state is only the lowest that stayed whole.", "SiCl3*, with the layer, moves an atom of the slab by about 1.13 Å, so it doesn't simply lie on the face as that was cut.", "OH*, with the layer, moves an atom of the slab by about 1.53 Å, so it doesn't simply lie on the face as that was cut.", "The top, with the layer, moves an atom of the slab by about 1.08 Å, so it doesn't simply lie on the face as that was cut."]}, "run_times": ["a search for a fragment's layers with the learned potential PET-MAD (104 atoms): 3,660 s on 16 vCPUs (AMD EPYC).", "anneals by molecular dynamics, and relaxations with a learned potential, and not DFT (88 atoms): 90 s on one shared H100.", "relaxations with a learned potential, and not DFT (88 atoms): 2 s on one shared H100.", "rev-vdW-DF2 relaxation of a slab in our DFT code, 5 runs (88 atoms): 62 to 164 s each on 16 vCPUs (AMD EPYC).", "rev-vdW-DF2 single point on a slab in our DFT code, with a search for lower electronic states, 4 runs (88 to 94 atoms): 37 to 574 s each on 16 vCPUs (AMD EPYC, Intel Xeon).", "a search for a fragment's poses with the learned potential PET-MAD (78 atoms): 631 s on 16 vCPUs (AMD EPYC).", "a search for a step's saddles with the learned potential PET-MAD, 2 runs (78 to 94 atoms): 1,933 to 2,867 s each on 16 vCPUs (AMD EPYC).", "a search for a fragment's poses among spectators with the learned potential PET-MAD (94 atoms): 810 s on 16 vCPUs (AMD EPYC).", "rev-vdW-DF2 search for a saddle and its ends in our DFT code, with the learned potential PET-MAD choosing the steps (94 atoms): 4,823 s on 16 vCPUs (AMD EPYC).", "r²SCAN+rVV10 single point on a slab in our DFT code, with a search for lower electronic states, 2 runs (88 to 94 atoms): 389 to 751 s each on 16 vCPUs (Intel Xeon).", "optB88-vdW single point on a slab in our DFT code, with a search for lower electronic states, 2 runs (88 to 94 atoms): 56 to 67 s each on 16 vCPUs (AMD EPYC, Intel Xeon).", "RPBE single point on a slab in our DFT code, with a search for lower electronic states, 2 runs (88 to 94 atoms): 43 to 70 s each on 16 vCPUs (AMD EPYC).", "rev-vdW-DF2 force constants of an adsorbate by finite differences in our DFT code (94 atoms): 554 s on 16 vCPUs (AMD EPYC)."]}